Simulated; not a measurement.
{"formula": "KMgF3", "space_group": "Pm-3m", "property": "point defect", "of": {"defect": "Mg vacancy"}, "method": {"name": "r²SCAN supercell at one k-point, searched from several starting structures in PBEsol, corrected for its size, and set against HSE06's band edges", "program": "VASP 6.6.1, with our DFT code for the band edges and the permittivity, and pydefect 0.10.1 for the correction"}, "notes": ["The remaining notes are on the crystal's structure and ground state.", "The gap of a halide in r²SCAN is typically 25 to 35% too narrow, by our tests."], "caution": "Some of these results are doubtful; see the notes after them.", "values": {"stable_charges": null, "transition_levels": null, "formation_energy_with_fermi_level_at_valence_band_top_eV": null, "formation_energy_with_fermi_level_in_mid_gap_eV": null}, "structure": {"cell": {"a": 3.981}, "sites": [["K", "1a", 0, 0, 0], ["Mg", "1b", 0.5, 0.5, 0.5], ["F", "3c", 0, 0.5, 0.5]], "relaxed_in": "r²SCAN", "starting_structure": "a measured one from the Crystallography Open Database"}, "ground_state": {"method": "r²SCAN", "program": "our DFT code", "energy_above_hull_meV_per_atom": 0, "magnetic_order": "none"}, "notes_on_the_results": {"notes": ["Charges from +2 to −2 were calculated, in a supercell of 60 atoms whose images lie 9.8 Å apart. There, at one mean-value k-point, away from Γ, VASP relaxed 24 defect structures with PBEsol, and then, with r²SCAN, the best at each charge that the defect held. A relaxation stops, often at its first step in the second functional, once it is predicted to gain under 4 meV more in the first or 8 meV in the second, and that gain is counted. One that runs out of steps may have up to 50 meV left. The size correction (after Kumagai and Oba) uses a static permittivity of 6.2.", "The band edges are HSE06's, by our DFT code, 9.6 eV apart. Aligned by the mean electrostatic potential, HSE06's valence-band top lies 1.09 eV below r²SCAN's, and its conduction-band bottom 0.22 eV above r²SCAN's, whose gap is 8.30 eV with the supercell's settings. Unless it is said below, a deep level stays put while those edges move, so its depth changes by that edge's shift.", "The defect's levels aren't settled, since at a charge of 0 a run didn't finish or didn't settle.", "The study goes on without counting those runs of the defect, so none of the numbers below is settled. As the Fermi level rises through the gap, the defect's charge goes from 0 to −1, then −2. (0/−1) isn't settled: at a charge of 0, a state that holds its hole may be missing. (−1/−2) lies 3.71 eV above the valence-band top and 5.89 eV below the conduction-band bottom: its hole traps itself on a single F (one with 4 K and 1 Mg neighbours). That comes from the closed shell's own orbital, counted from the band edge, which avoids the self-interaction that spreads such a carrier. This level moves with that edge, so HSE06's shift is no part of its depth. It isn't known whether the defect can turn positive.", "At a charge of −2, its 6 nearest F (at first 1.99 Å away) move about 0.2 Å outwards. At a charge of −1 the defect has the trapped hole. 91% of its orbital is on one F. The F's bond to Mg, of 1.87 Å, lengthens by 0.32 Å, and its 4 bonds to K, of 2.65 Å, lengthen by between 0.17 and 0.22 Å. The F moves 0.30 Å relative to those neighbours.", "Formation energy, not settled: −1.14 eV with the Fermi level in mid-gap (4.51 eV or less at the valence-band top and −10.74 eV at the conduction-band bottom), under the conditions of growth that favour the defect most, with a chemical potential, counted from the element at 0 K, of −9.81 eV for Mg, in equilibrium with F₂ gas at 1000 K and 1 bar and solid K₃Mg₂F₇ (structure by analogy). Under the conditions that favour it least, it costs 9.81 eV more. Where the energy is below zero, the defect would form until it had moved the Fermi level.", "At a charge of −1 the defect can capture an electron from the conduction-band bottom, which frees 5.89 eV. Its luminescence isn't settled, since its levels aren't, so these numbers are only for information. The atoms then move, by 3.8 amu^½ Å in mass-weighted distance, and give 1.91 eV to phonons, so the emission peaks at 3.98 eV. Of that relaxation, 0.65 eV is the correction for the cell's size, mostly for the ions' polarisation beyond it. The motion and its forces are only those within the cell. By the forces that set off that motion, the phonons' mean energy is 41 meV, and so the Huang–Rhys factor is 47. That makes the band 0.66 eV wide at half its height in the cold, and 0.81 eV at 300 K. The two states' parabolas cross 2.1 eV up, which is the classical barrier to capture without light. Any error in HSE06's gap passes into these energies.", "At a charge of 0 at least one starting structure didn't settle, or rearranged the whole cell, and is left out. At a charge of 0 or above, the vacancy's holes can bond the anions around it in many ways. So further starting structures brought those anions together, or moved one towards the empty site. The most promising new structures, if any, were also relaxed in r²SCAN, and count where it finds them clearly lower. A still lower one isn't ruled out.", "These further numbers aren't settled. States at a charge of +1 and 0 aren't counted, since this method can't put a further, loosely held hole on the same footing as the trapped first one. If they are counted, then by r²SCAN's own states, at +2, +1, 0, −1 and −2, without the trapped one, (+1/0) lies 0.93 eV above the valence-band top, and (0/−1) lies 1.67 eV above the valence-band top."], "on_the_method": {"known_error": "This sort of defect wasn't checked systematically, but donors' levels deeper than 0.1 eV were 0.4 eV from measured ones on average, and anion vacancies' 0.6 eV; formation energies were 0.5 eV off for Schottky and Frenkel pairs, nearly all in halides, and a like calculation of neutral oxygen vacancies was 0.8 eV off."}}, "run_times": {"this_property": ["Our DFT code, r²SCAN single point (5 atoms, 128 k-points): 5 s on 4 vCPUs (AMD EPYC).", "Our DFT code, HSE06 single point with band energies (5 atoms, 5×5×5 k-mesh, bands at 1 k-point): 14 s on 16 vCPUs (AMD EPYC).", "Our DFT code, r²SCAN single point with band energies (5 atoms, 250 k-points, bands at 4 k-points): 5 s on 4 vCPUs (AMD EPYC).", "Our DFT code, r²SCAN DFPT Γ-point phonons, permittivity and Born charges with their ground state (5 atoms, 128 k-points, further k-points of its own for the field's response): 13 s on 4 vCPUs (AMD EPYC).", "pydefect, finite-size charge corrections, 32 runs: 2 to 4 s each on 4 vCPUs, summing to 77 s.", "Its runs, timed or not, include those on the perfect crystal, and any on an element, but not those behind its hull of competing phases."]}}